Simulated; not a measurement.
{"formula": "TaFeNiPt", "space_group": "Pmmm", "property": "magnetic ground state among collinear orders", "method": {"name": "r²SCAN", "program": "dft", "known_error": "On metals of V to Ni other than oxides and halides in our tests, it told rightly whether a magnet has a net moment or is an antiferromagnet in 82 of 96, made strong magnets' net moments 14% too large on average, and gave moments to 13 of 22 that have no magnetic order. Its competing phases and elements may have used any of our builds. Put on one zero, their energies agreed within 0.13 meV per atom in nine of ten, but about one magnetic run in fifty ended in another state."}, "notes": ["The moments are spins alone, and a site's is that within a sphere whose radius is about 0.4 of its atom's shortest bond.", "The values with spin–orbit coupling rest on a further run, with no atom moved and the spins started along c. All the others leave it out.", "r²SCAN puts the magnetic metals Cr, Fe and Co too low in energy beside many of their compounds, so one that has been made can seem unstable, most of all where that element is among its competing phases.", "Plain r²SCAN's moments in the antiferromagnetic metals that we tested were about right where the measured ones are large, but 1 to 2 μB too high where those are about 2 μB or less. Plain r²SCAN also gives moments, small or large, to many metals that have no magnetic order."], "caution": "Some of these results are doubtful; see the notes after them.", "values": {"magnetic_order": "antiferromagnetic", "kind_of_order_is_decided_in_this_method": true, "net_moment_μB_per_formula_unit": 0.0, "site_moments_μB": {"Ta": [0.24, -0.24], "Fe": [2.41, -2.41]}, "with_spin_orbit": {"sizes_of_spin_moments_μB": {"Ta": 0.24, "Fe": 2.41}}, "without_it_on_the_same_k_points": {"sizes_of_spin_moments_μB": {"Ta": 0.25, "Fe": 2.41}}, "list_of_orders": [{"order": "the ground state's order (spins opposed in none of the Fe–Fe pairs at 3.61 Å, none at 3.80 Å and all at 3.92 Å)", "energy_meV_per_magnetic_atom": -34}, {"order": "spins opposed in all of the Fe–Fe pairs at 3.61 Å, all at 3.80 Å and none at 3.92 Å", "energy_meV_per_magnetic_atom": 0.0}, {"order": "parallel spins (1.9 μB on Fe)", "energy_meV_per_magnetic_atom": 0}, {"order": "spins opposed in none of the Fe–Fe pairs at 3.61 Å, all at 3.80 Å and all at 3.92 Å", "energy_meV_per_magnetic_atom": 6.1}]}, "structure": {"cell": {"a": 3.637, "b": 3.826, "c": 3.898}, "sites": [["Ta", "1a", 0, 0, 0], ["Fe", "1f", 0.5, 0.5, 0], ["Ni", "1d", 0.5, 0, 0.5], ["Pt", "1g", 0, 0.5, 0.5]], "relaxed_in": "r²SCAN", "starting_structure": "a calculated one from the Alexandria database"}, "ground_state": {"method": "r²SCAN", "program": "dft", "energy_above_hull_meV_per_atom": 96}, "notes_on_the_results": {"notes": ["By their coarse meshes of k-points, the list's energies can be several meV off.", "Spins are parallel out to 3.83 Å, and opposed in all of the Fe–Fe pairs at 3.90 Å and in none at 5.28 Å. The spins form alternating (001) layers, 3.9 Å apart.", "This is the lowest state found from 15 collinear starts. The list's distances and energies, per Fe, are from rougher runs with fewer k-points, on the structure relaxed from parallel spins. With the two compared states relaxed and with the full k-points, this state lies 43 meV per Fe below parallel spins. The list leaves out further states, from +16.2 up."]}}